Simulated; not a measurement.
{"formula": "Ta2NiAs", "space_group": "P2_1/m", "property": "relaxed structure and formation energy", "method": {"name": "r²SCAN", "program": "dft", "known_error": "On compounds other than oxides and halides in our tests, it missed measured formation enthalpies by 0.06 eV per atom and volumes by 1.6% on average. Its competing phases and elements may have used any of our builds. Put on one zero, their energies agreed within 0.13 meV per atom in nine of ten, but about one magnetic run in fifty ended in another state."}, "notes": ["A learned potential took the relaxation's first steps, and DFT finished it. No distortion of lower symmetry was looked for, except any that an order of spins or orbitals brings, so the crystal may be unstable against one.", "The values with spin–orbit coupling rest on a further run, with no atom moved. All the others leave it out.", "The hull is built from a list of measured and predicted phases of these elements, in the same method. Most of those were relaxed by a learned potential and then loosely by DFT, which in a few left the potential's cell as it was.", "In our tests the cohesive energies of 22 transition metals missed by 0.4 eV per atom on average, and a compound carries its elements' errors in proportion.", "The states at the Fermi level are averaged over about 0.1 eV.", "A label such as Ta1 counts that element's sites, in the structure's order.", "The formation energy is relative to bcc Ta, ferromagnetic fcc Ni and black As (not its usual form).", "Our list of phases has no other structure of this formula, so none was compared."], "structure": {"cell": {"a": 5.111, "b": 3.577, "c": 7.054, "beta": 109.93}, "sites": [["Ta", "2e", 0.1854, 0.25, 0.4278], ["Ta", "2e", 0.1912, 0.25, 0.9184], ["Ni", "2e", 0.6491, 0.25, 0.2858], ["As", "2e", 0.6454, 0.25, 0.7837]], "relaxed_in": "r²SCAN", "before_relaxation": {"source": "a calculated one from the Alexandria database", "space_group": "P2_1/m", "cell": {"a": 5.154, "b": 3.614, "c": 7.08, "beta": 109.82}, "sites": [["Ta", "2e", 0.1836, 0.25, 0.4268], ["Ta", "2e", 0.1903, 0.25, 0.9184], ["Ni", "2e", 0.65, 0.25, 0.2864], ["As", "2e", 0.6454, 0.25, 0.7837]]}}, "values": {"formation_energy_eV_per_atom": -0.458, "energy_above_hull_meV_per_atom": 29, "cohesive_energy_eV_per_atom": 6.32, "band_gap_eV": 0.0, "states_at_fermi_level_per_eV_per_atom": 0.47, "unenhanced_sommerfeld_coefficient_mJ_per_K2_per_mol_of_atoms": 1.1, "density_g_per_cm3": 13.57, "volume_Å3_per_atom": 15.16, "magnetic_order": "none", "formation_energy_with_spin_orbit_eV_per_atom": -0.459, "band_gap_with_spin_orbit_eV": 0.0, "states_at_fermi_level_with_spin_orbit_per_eV_per_atom": 0.49, "dimensions_of_bonding": 3, "is_polar": false, "nearest_neighbours_Å": {"Ni–As": 2.28, "Ta–Ni": 2.58}, "neighbours": {"Ta1": "4 Ni (1 at 2.58, 2 at 2.61 and 1 at 2.87 Å), 3 As (2 at 2.66 and 1 at 2.79 Å) and 10 Ta at 3.02 to 3.60 Å", "Ta2": "3 Ni (2 at 2.60 and 1 at 2.84 Å), 4 As (1 at 2.62, 2 at 2.67 and 1 at 2.79 Å) and 10 Ta at 3.11 to 3.60 Å", "Ni": "2 As at 2.28 Å (103° apart) and 7 Ta at 2.58 to 2.87 Å", "As": "2 Ni at 2.28 Å (103° apart) and 7 Ta at 2.62 to 2.79 Å"}, "shortest_distances_of_other_pairs_Å": {"Ni–Ni": 3.58}, "lowest_mixture_of_other_formulas": [{"formula": "TaAs", "space_group": "I4_1md", "share_of_atoms": 0.375, "formation_energy_eV_per_atom": -0.636, "structure_is_from": "the Materials Project"}, {"formula": "Ta4NiAs", "space_group": "I422", "share_of_atoms": 0.375, "formation_energy_eV_per_atom": -0.434, "structure_is_by_analogy": true}, {"formula": "TaNi3", "space_group": "I4/mmm", "share_of_atoms": 0.25, "formation_energy_eV_per_atom": -0.341, "structure_is_from": "the Materials Project"}], "energy_above_that_mixture_meV_per_atom": 29}, "notes_on_the_results": {"notes": ["Through its 3 As, Ta1 shares edges with 3 Ta, and corners with 12 Ta (Ta–As–Ta 72 to 145°). Through its 4 As, Ta2 shares edges with 5 Ta, and corners with 14 Ta (Ta–As–Ta 72 to 145°). That count leaves out Ni.", "The relaxed crystal is itself among the listed phases, one from Alexandria.", "No lower state came from starting with parallel or opposed spins."]}, "run_times": {"relaxation_and_ground_state": ["The learned potential PET-OMat, first guess at the structure, which DFT may not use (8 atoms): 7 s on 4 vCPUs (AMD EPYC).", "r²SCAN single point, 12 runs: from 7 s (8 atoms, 280 k-points, light settings) to 68 s (16 atoms, 140 k-points, spin-polarised, light settings) on 4 vCPUs, summing to 4.7 min.", "r²SCAN single point (8 atoms, 700 k-points): 12 s on 16 vCPUs (Intel Xeon).", "r²SCAN relaxation (8 atoms, 324 k-points, 6 steps): 59 s on 4 vCPUs (Intel Xeon Platinum 8124M).", "r²SCAN single point with band energies (8 atoms, 378 k-points, bands at 481 k-points): 26 s on 4 vCPUs (Intel Xeon 6975P-C).", "r²SCAN single point with density of states (8 atoms, 144 k-points, 1,152-point k-mesh for the density of states): 25 s on 4 vCPUs (Intel Xeon Platinum 8488C).", "r²SCAN+SOC single point with density of states (8 atoms, 144 k-points, 1,152-point k-mesh for the density of states): 3 s on one H100 GPU.", "Together these used 30 vCPU-minutes and 3 s of an H100."]}}